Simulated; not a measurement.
{"formula": "CuGaSn", "space_group": "R-3m", "property": "orbital make-up of the electronic states", "method": {"name": "r²SCAN, with Löwdin's projections of the states", "program": "our DFT code", "known_error": "In our tests on 61 crystals, our DFT code and VASP agreed within 0.05 eV on a centre and 1 point on a share nine times in ten, but another choice of orbitals often changes a share by 10 to 60% of itself, and typically moves a centre by 0.1 eV, or by 0.3 for an early metal's d and 0.7 for a metal's p."}, "notes": ["Our DFT code projects the states on free atoms' orbitals, made orthogonal by Löwdin's method, and our own script averages over energy, so counts and shares are approximate.", "A shell's centre is the mean energy of the middle 80% of its filled states, over all its element's atoms, and its marks are the means around their 10% and 90% points. Its count includes its share of the bonds, so a formally empty shell has one too.", "Energies are from the Fermi level, and states are counted down to −12 eV, or −17 for Ga 4s, Ga 4p, Sn 5s and Sn 5p. A shell may have gaps between its marks, so its centre is a mean and needn't be a level. Weight in a distant band can pull a mark far out, and the centre too.", "Densities of states are of both spins, and are converged to about 5%, except beside narrow peaks and in dips. Those at the Fermi level are averaged over about 0.1 eV, so beside a steep edge they take in its tail.", "The rest of the states lies in shells that aren't named, such as most elements' outer s, or in no orbital, as between the atoms. Most metals' empty p shells aren't projected on, so their neighbours' counts and shares take in part of that weight.", "These states are calculated without spin–orbit coupling, which would split Sn 5p.", "The remaining notes are on the crystal's structure and ground state.", "r²SCAN puts grey tin, the reference for Sn, about 0.1 eV per atom too far below white tin, the metal (against the real difference in Mehl et al., arXiv:2010.07168). So a metal's formation energy can be about 0.1 eV too high for each Sn atom, as our fit to measured intermetallics also finds, with a wide scatter. That changes its energy above the hull only where elemental Sn is a competing phase."], "values": {"filled_shells": {"Cu 3d": {"electrons_per_atom": 9.7, "centre_eV": -3.86, "lower_mark_eV": -4.7, "upper_mark_eV": -2.9}, "Ga 4s": {"electrons_per_atom": 1.3, "centre_eV": -6.2, "lower_mark_eV": -9.6, "upper_mark_eV": -1.4}, "Ga 4p": {"electrons_per_atom": 2.1, "centre_eV": -3.9, "lower_mark_eV": -8.8, "upper_mark_eV": -0.8}, "Sn 5s": {"electrons_per_atom": 1.5, "centre_eV": -7.32, "lower_mark_eV": -10.4, "upper_mark_eV": -1.8}, "Sn 5p": {"electrons_per_atom": 2.6, "centre_eV": -3.65, "lower_mark_eV": -8.1, "upper_mark_eV": -0.7}}, "states_at_the_fermi_level_per_eV_per_atom": 0.33, "mean_states_per_eV_per_atom_in_ranges_from_the_fermi_level": {"−1.5 to 0 eV": 0.35, "−0.3 to 0 eV": 0.34, "0 to 0.3 eV": 0.31, "0 to 1.5 eV": 0.32}, "shares_at_the_fermi_level_percent": {"Sn 5p": 35, "Ga 4p": 27, "Ga 4s": 10, "Cu 3d": 10, "Sn 5s": 10, "the rest": 8}, "states_at_the_fermi_level_per_eV_per_atom_of_its_element": {"Cu 3d": 0.1, "Ga 4s": 0.1, "Ga 4p": 0.27, "Sn 5s": 0.095, "Sn 5p": 0.35}}, "structure": {"cell": {"a": 4.313, "c": 21.191}, "sites": [["Cu", "6c", 0, 0, 0.2453], ["Ga", "6c", 0, 0, 0.1289], ["Sn", "6c", 0, 0, 0.3798]], "relaxed_in": "r²SCAN", "starting_structure": "a calculated one from the Alexandria database"}, "ground_state": {"method": "r²SCAN", "program": "our DFT code", "energy_above_hull_meV_per_atom": 88, "magnetic_order": "none"}, "notes_on_the_results": {"notes": ["Within 1.5 eV of the Fermi level the density of states, per eV and atom and averaged over about 0.1 eV, is highest (0.47) at the upper end of that range. Within 1.5 eV of the Fermi level it is lowest (0.30) at +0.35 eV."]}, "run_times": {"this_property": ["Our DFT code, r²SCAN single point with density of states (6 atoms, 10×10×10 k-mesh, 18×18×18 k-mesh for the density of states): 12 s on 16 vCPUs (AMD EPYC)."]}}